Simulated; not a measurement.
{"formula": "Y2Sb", "space_group": "I4/mmm", "property": "relaxed structure and formation energy", "method": {"name": "r²SCAN+rVV10", "program": "dft", "known_error": "On compounds with a large volume per atom in our tests, it missed measured formation enthalpies by 0.06 eV per atom and volumes by 1.7% on average. Its competing phases and elements may have used any of our builds. Put on one zero, their energies agreed within 0.13 meV per atom in nine of ten, but about one magnetic run in fifty ended in another state."}, "notes": ["A learned potential took the relaxation's first steps, and DFT finished it. No distortion of lower symmetry was looked for, except any that an order of spins or orbitals brings, so the crystal may be unstable against one.", "The values with spin–orbit coupling rest on a further run, with no atom moved and the spins started along c. All the others leave it out.", "The hull is built from a list of measured and predicted phases of these elements, in the same method. Most of those were relaxed by a learned potential and then loosely by DFT, which in a few left the potential's cell as it was.", "In our tests the cohesive energies of 22 transition metals missed by 0.4 eV per atom on average, and a compound carries its elements' errors in proportion.", "The states at the Fermi level are averaged over about 0.1 eV.", "A label such as Y1 counts that element's sites, in the structure's order.", "The formation energy is relative to hcp Y (ferromagnetic in r²SCAN+rVV10, unlike the real metal; the moments lower that metal by about 40 meV per Y atom) and rhombohedral Sb."], "caution": "Some of these results are doubtful; see the notes after them.", "structure": {"cell": {"a": 4.443, "c": 16.944}, "sites": [["Y", "4c", 0, 0.5, 0], ["Y", "4e", 0, 0, 0.1787], ["Sb", "4e", 0, 0, 0.3622]], "relaxed_in": "r²SCAN+rVV10", "before_relaxation": {"source": "a calculated one from the Open Quantum Materials Database", "space_group": "I4/mmm", "cell": {"a": 4.441, "c": 17.032}, "sites": [["Y", "4c", 0, 0.5, 0], ["Y", "4e", 0, 0, 0.1777], ["Sb", "4e", 0, 0, 0.3609]]}}, "values": {"formation_energy_eV_per_atom": -0.963, "energy_above_hull_meV_per_atom": 30, "cohesive_energy_eV_per_atom": 4.79, "band_gap_eV": 0.0, "states_at_fermi_level_per_eV_per_atom": 0.83, "unenhanced_sommerfeld_coefficient_mJ_per_K2_per_mol_of_atoms": 1.95, "density_g_per_cm3": 5.95, "volume_Å3_per_atom": 27.87, "magnetic_order": "ferromagnetic", "kind_of_order_is_decided_in_this_method": true, "net_moment_μB_per_formula_unit": 1.02, "formation_energy_with_spin_orbit_eV_per_atom": -0.963, "band_gap_with_spin_orbit_eV": 0.0, "states_at_fermi_level_with_spin_orbit_per_eV_per_atom": 0.83, "dimensions_of_bonding": 3, "is_polar": false, "nearest_neighbours_Å": {"Y–Sb": 3.11, "Y–Y": 3.14}, "neighbours": {"Y1": "8 Y (4 at 3.14 and 4 at 3.76 Å) and 4 Sb at 3.22 Å [distorted cuboctahedron]", "Y2": "5 Sb (1 at 3.11 and 4 at 3.22 Å) and 8 Y (4 at 3.76 and 4 at 3.96 Å)", "Sb": "9 Y (1 at 3.11 and 8 at 3.22 Å)"}, "lowest_mixture_of_other_formulas": [{"formula": "Y5Sb3", "space_group": "P6_3/mcm", "share_of_atoms": 0.889, "formation_energy_eV_per_atom": -1.117, "structure_is_from": "the Materials Project"}, {"formula": "Y", "share_of_atoms": 0.111}], "energy_above_that_mixture_meV_per_atom": 30}, "notes_on_the_results": {"notes": ["Another structure of this formula, one built by analogy with a form of Sc₂Sb, in space group P4/nmm, lies 24 meV per atom below the crystal. That structure has a formation energy of −0.987 eV per atom and 28.1 Å³ per atom, and is listed with 6 atoms in its primitive cell. On its own mesh of k-points, that structure's gap is zero in r²SCAN+rVV10 (a full calculation may find another magnetic order, and a gap that differs by about 1 eV).", "The relaxed crystal is itself among the listed phases, one built by analogy with a form of Sm₂Sb.", "DFT often gives a metal weak moments that the real one lacks, so this one's may not be real."]}, "run_times": {"relaxation_and_ground_state": ["The learned potential PET-MAD, first guess at the structure, which DFT may not use (6 atoms): 14 s on 4 vCPUs (AMD EPYC).", "r²SCAN+rVV10 single point, 8 runs (6 atoms): from 7 s (243 k-points, light settings) to 28 s (512 k-points, spin-polarised) on 4 vCPUs (Intel Xeon), summing to 2.6 min.", "r²SCAN+rVV10 single point, 6 runs (spin-polarised): from 13 s (12 atoms, 128 k-points, light settings) to 70 s (24 atoms, 108 k-points, light settings) on 16 vCPUs, summing to 2.7 min.", "r²SCAN+rVV10 relaxation, 4 runs (spin-polarised): from 16 s (6 atoms, 243 k-points, 5 steps) to 3.7 min (24 atoms, 128 k-points, 5 steps) on 16 vCPUs (Intel Xeon), summing to 8.9 min.", "r²SCAN+rVV10 single point (12 atoms, 128 k-points, spin-polarised, light settings): 25 s on 16 vCPUs (Intel Xeon).", "r²SCAN+rVV10 single point with band energies (6 atoms, 512 k-points, bands at 157 k-points, spin-polarised): 25 s on 16 vCPUs (Intel Xeon).", "r²SCAN+rVV10 single point with density of states (6 atoms, 147 k-points, 1,176-point k-mesh for the density of states, spin-polarised): 11 s on 16 vCPUs (Intel Xeon).", "r²SCAN+rVV10+SOC single point with density of states (6 atoms, 147 k-points, 1,176-point k-mesh for the density of states): 22 s on 16 vCPUs (Intel Xeon).", "Together these used 3.7 vCPU-hours."]}}